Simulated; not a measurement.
{"formula": "MgMoF5", "space_group": "C2/c", "property": "infrared spectrum", "method": {"name": "r²SCAN+U (U = 2.7 eV on Mo), from the harmonic vibrations at Γ and the Born charges, with those charges from Berry phases, and with the electronic permittivity in HSE06", "program": "dft", "known_error": "In our tests of r²SCAN on 200 measured infrared and Raman lines of 41 crystals, half of the frequencies were within 1.6% and nine in ten within 7%, soft ones worst, but no intensity was compared with a measurement; none of those tests was on a magnet."}, "notes": ["In our tests HSE06's electronic permittivity was 5% below the measured one in MnO, and 7 to 25% below PBEsol+U's in four oxides.", "By symmetry, the optical modes are 8Ag + 10Bg, seen in Raman spectra alone; and 10Au + 11Bu, seen in infrared spectra alone.", "Only a few kinds of bond are examined in naming a mode's motion, so it may also stretch others.", "The lines are at their harmonic, transverse frequencies, and a negative one is imaginary. Stability away from Γ wasn't calculated. Intensities are areas, averaged over directions and for a mole of the formula as it's written. A relative one has the largest as 100, and is null where symmetry forbids the line. Brackets give the direction of the field that is absorbed. Only the main shares of the kinetic energy are given.", "The remaining notes are on the crystal's structure and ground state.", "The gap in r²SCAN+U may be too narrow, but a U on Mo or W can also open a gap in a crystal that is really a metal.", "r²SCAN+U can choose the wrong magnetic order, or give one to a crystal that really has none."], "caution": "Some of these results are doubtful; see the notes after them.", "values": {"infrared_active_lines": 21, "strongest_line_cm-1": null, "as_calculated_for_the_unstable_structure": {"strongest_line_cm-1": 573, "its_intensity_km_per_mol": 674, "total_intensity_km_per_mol": 2145, "highest_polar_longitudinal_frequency_cm-1": 709, "lines": [{"frequency_cm-1": -33, "symmetry": "Bu (⊥ b)", "relative_intensity": 7, "raman_active": false, "kinetic_energy": "F 55%, Mo 31%"}, {"frequency_cm-1": 23, "symmetry": "Bg", "relative_intensity": null, "raman_active": true, "kinetic_energy": "F 72%, Mg 28%"}, {"frequency_cm-1": 47, "symmetry": "Bg", "relative_intensity": null, "raman_active": true, "kinetic_energy": "F 97%"}, {"frequency_cm-1": 96, "symmetry": "Bg", "relative_intensity": null, "raman_active": true, "kinetic_energy": "F 99%"}, {"frequency_cm-1": 106, "symmetry": "Ag", "relative_intensity": null, "raman_active": true, "kinetic_energy": "F 100%"}, {"frequency_cm-1": 120, "symmetry": "Au (∥ b)", "relative_intensity": 0, "raman_active": false, "kinetic_energy": "F 86%"}, {"frequency_cm-1": 136, "symmetry": "Ag", "relative_intensity": null, "raman_active": true, "kinetic_energy": "F 99%"}, {"frequency_cm-1": 139, "symmetry": "Bu (⊥ b)", "relative_intensity": 1, "raman_active": false, "kinetic_energy": "F 94%"}, {"frequency_cm-1": 160, "symmetry": "Au (∥ b)", "relative_intensity": 0, "raman_active": false, "kinetic_energy": "F 94%"}, {"frequency_cm-1": 169, "symmetry": "Au (∥ b)", "relative_intensity": 3, "raman_active": false, "kinetic_energy": "Mo 58%, F 41%"}, {"frequency_cm-1": 172, "symmetry": "Bu (⊥ b)", "relative_intensity": 11, "raman_active": false, "kinetic_energy": "F 83%"}, {"frequency_cm-1": 191, "symmetry": "Bg", "relative_intensity": null, "raman_active": true, "kinetic_energy": "F 99%"}, {"frequency_cm-1": 192, "symmetry": "Bu (⊥ b)", "relative_intensity": 0, "raman_active": false, "kinetic_energy": "Mg 43%, Mo 33%, F 24%"}, {"frequency_cm-1": 192, "symmetry": "Ag", "relative_intensity": null, "raman_active": true, "kinetic_energy": "F 94%"}, {"frequency_cm-1": 214, "symmetry": "Au (∥ b)", "relative_intensity": 22, "raman_active": false, "kinetic_energy": "F 73%, Mg 16%"}, {"frequency_cm-1": 217, "symmetry": "Au (∥ b)", "relative_intensity": 0, "raman_active": false, "kinetic_energy": "F 51%, Mo 49%"}, {"frequency_cm-1": 230, "symmetry": "Ag", "relative_intensity": null, "raman_active": true, "kinetic_energy": "F 98%"}, {"frequency_cm-1": 242, "symmetry": "Bu (⊥ b)", "relative_intensity": 3, "raman_active": false, "kinetic_energy": "F 87%"}, {"frequency_cm-1": 242, "symmetry": "Bg", "relative_intensity": null, "raman_active": true, "kinetic_energy": "F 98%"}, {"frequency_cm-1": 257, "symmetry": "Bu (⊥ b)", "relative_intensity": 11, "raman_active": false, "kinetic_energy": "F 80%, Mo 15%"}, {"frequency_cm-1": 270, "symmetry": "Au (∥ b)", "relative_intensity": 1, "raman_active": false, "kinetic_energy": "F 70%, Mo 30%"}, {"frequency_cm-1": 278, "symmetry": "Bu (⊥ b)", "relative_intensity": 15, "raman_active": false, "kinetic_energy": "Mo 47%, F 41%"}, {"frequency_cm-1": 281, "symmetry": "Ag", "relative_intensity": null, "raman_active": true, "kinetic_energy": "Mg 86%", "motion": "stretches Mg–F"}, {"frequency_cm-1": 323, "symmetry": "Au (∥ b)", "relative_intensity": 17, "raman_active": false, "kinetic_energy": "Mg 51%, F 31%, Mo 18%", "motion": "stretches Mg–F"}, {"frequency_cm-1": 332, "symmetry": "Ag", "relative_intensity": null, "raman_active": true, "kinetic_energy": "F 99%", "motion": "stretches Mg–F"}, {"frequency_cm-1": 350, "symmetry": "Bg", "relative_intensity": null, "raman_active": true, "kinetic_energy": "Mg 69%, F 31%"}, {"frequency_cm-1": 361, "symmetry": "Bg", "relative_intensity": null, "raman_active": true, "kinetic_energy": "Mg 68%, F 32%"}, {"frequency_cm-1": 408, "symmetry": "Bu (⊥ b)", "relative_intensity": 0, "raman_active": false, "kinetic_energy": "Mg 60%, Mo 27%"}, {"frequency_cm-1": 421, "symmetry": "Au (∥ b)", "relative_intensity": 1, "raman_active": false, "kinetic_energy": "F 45%, Mo 38%, Mg 17%", "motion": "stretches Mo–F"}, {"frequency_cm-1": 472, "symmetry": "Bu (⊥ b)", "relative_intensity": 53, "raman_active": false, "kinetic_energy": "F 81%, Mo 16%", "motion": "stretches Mo–F"}, {"frequency_cm-1": 488, "symmetry": "Au (∥ b)", "relative_intensity": 53, "raman_active": false, "kinetic_energy": "F 80%, Mo 17%", "motion": "stretches Mo–F"}, {"frequency_cm-1": 499, "symmetry": "Bu (⊥ b)", "relative_intensity": 4, "raman_active": false, "kinetic_energy": "F 84%", "motion": "stretches Mo–F"}, {"frequency_cm-1": 505, "symmetry": "Bg", "relative_intensity": null, "raman_active": true, "kinetic_energy": "F 100%", "motion": "stretches Mo–F"}, {"frequency_cm-1": 518, "symmetry": "Ag", "relative_intensity": null, "raman_active": true, "kinetic_energy": "F 96%", "motion": "stretches Mo–F and Mg–F"}, {"frequency_cm-1": 549, "symmetry": "Bg", "relative_intensity": null, "raman_active": true, "kinetic_energy": "F 91%", "motion": "stretches Mo–F and Mg–F"}, {"frequency_cm-1": 570, "symmetry": "Au (∥ b)", "relative_intensity": 12, "raman_active": false, "kinetic_energy": "F 85%", "motion": "stretches Mo–F"}, {"frequency_cm-1": 573, "symmetry": "Bu (⊥ b)", "relative_intensity": 100, "raman_active": false, "kinetic_energy": "F 71%, Mg 23%", "motion": "stretches Mg–F and Mo–F"}, {"frequency_cm-1": 602, "symmetry": "Ag", "relative_intensity": null, "raman_active": true, "kinetic_energy": "F 100%", "motion": "stretches Mo–F and Mg–F"}, {"frequency_cm-1": 639, "symmetry": "Bg", "relative_intensity": null, "raman_active": true, "kinetic_energy": "F 80%, Mg 20%", "motion": "stretches Mg–F and Mo–F"}]}}, "structure": {"cell": {"a": 8.637, "b": 6.405, "c": 7.533, "beta": 115.15}, "sites": [["Mg", "4e", 0, 0.4783, 0.25], ["Mo", "4a", 0, 0, 0], ["F", "4e", 0, 0.1427, 0.25], ["F", "8f", 0.0198, 0.3112, 0.9488], ["F", "8f", 0.243, 0.4543, 0.3557]], "relaxed_in": "r²SCAN+U (U = 2.7 eV on Mo)", "starting_structure": "a calculated one from the Alexandria database"}, "ground_state": {"method": "r²SCAN+U", "program": "dft", "energy_above_hull_meV_per_atom": 69, "magnetic_order": "antiferromagnetic"}, "notes_on_the_results": {"notes": ["No line or strength counts as a value, since the structure is unstable.", "The Born charges, as means over directions and each element's atoms, are 2.28 for Mg, 3.19 for Mo and −1.09 for F. A line's dipole needn't follow from the mean Born charges, since their principal values run from −2.02 to −0.44 for F.", "An imaginary frequency means that in r²SCAN+U the crystal would distort along that vibration. Moving the atoms along the vibration at 33i cm⁻¹ would lower the space group to Cc.", "The remaining notes are on the crystal's structure and ground state.", "In rougher runs, whose k-points may differ, another magnetic order lies only 2.4 meV per Mo above the one that is given, and has a gap in r²SCAN+U that is about 0.3 eV narrower."]}, "run_times": {"this_property": ["r²SCAN+U finite-difference Γ-point phonons with their ground state (14 atoms, 63 k-points, spin-polarised): 5.2 min on 16 vCPUs (AMD EPYC).", "r²SCAN+U single point with Berry-phase polarisation, 22 runs (14 atoms, 75 k-points, spin-polarised): 7 to 41 s each on 16 vCPUs, summing to 5.2 min.", "HSE06 single point (14 atoms, 16 k-points, spin-polarised): 20 s on 16 vCPUs (Intel Xeon).", "HSE06 DFPT permittivity and Born charges with their ground state (14 atoms, 16 k-points, further k-points of its own for the field's response, spin-polarised): 7.7 min on 16 vCPUs (AMD EPYC).", "Together these used 4.9 vCPU-hours."]}}